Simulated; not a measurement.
{"formula": "BaPtAl6", "space_group": "P4/mmm", "property": "relaxed structure and formation energy", "method": {"name": "r²SCAN", "program": "dft", "known_error": "On alloys and other crystals with few anions or none in our tests, it missed measured formation enthalpies by 0.05 eV per atom and volumes by 1.5% on average. Its competing phases and elements may have used any of our builds. Put on one zero, their energies agreed within 0.13 meV per atom in nine of ten, but about one magnetic run in fifty ended in another state."}, "notes": ["A learned potential took the relaxation's first steps, and DFT finished it. No distortion of lower symmetry was looked for, except any that an order of spins or orbitals brings, so the crystal may be unstable against one.", "The values with spin–orbit coupling rest on a further run, with no atom moved. All the others leave it out.", "The hull is built from a list of measured and predicted phases of these elements, in the same method. Most of those were relaxed by a learned potential and then loosely by DFT, which in a few left the potential's cell as it was.", "In our tests the cohesive energies of 22 transition metals missed by 0.4 eV per atom on average, and a compound carries its elements' errors in proportion.", "The states at the Fermi level are averaged over about 0.1 eV.", "A label such as Al1 counts that element's sites, in the structure's order.", "The formation energy is relative to bcc Ba, fcc Pt and fcc Al.", "Our list of phases has no other structure of this formula, so none was compared."], "values": {"formation_energy_eV_per_atom": -0.536, "energy_above_hull_meV_per_atom": 1, "cohesive_energy_eV_per_atom": 4.19, "band_gap_eV": 0.0, "states_at_fermi_level_per_eV_per_atom": 0.25, "unenhanced_sommerfeld_coefficient_mJ_per_K2_per_mol_of_atoms": 0.6, "density_g_per_cm3": 4.95, "volume_Å3_per_atom": 20.71, "magnetic_order": "none", "formation_energy_with_spin_orbit_eV_per_atom": -0.532, "band_gap_with_spin_orbit_eV": 0.0, "states_at_fermi_level_with_spin_orbit_per_eV_per_atom": 0.25, "dimensions_of_bonding": 3, "is_polar": false, "nearest_neighbours_Å": {"Pt–Al": 2.59, "Al–Al": 2.66, "Ba–Al": 3.39}, "neighbours": {"Ba": "16 Al (8 at 3.39 and 8 at 3.64 Å)", "Pt": "8 Al at 2.59 Å [cube]", "Al1": "5 Al (1 at 2.66 and 4 at 2.70 Å) and 4 Ba at 3.39 Å", "Al2": "2 Pt at 2.59 Å, 7 Al (2 at 2.70, 1 at 2.73 and 4 at 3.12 Å) and 2 Ba at 3.64 Å"}, "lowest_mixture_of_other_formulas": [{"formula": "BaAl4", "space_group": "I4/mmm", "share_of_atoms": 0.625, "formation_energy_eV_per_atom": -0.28, "structure_is_from": "the Materials Project"}, {"formula": "PtAl2", "space_group": "Fm-3m", "share_of_atoms": 0.375, "formation_energy_eV_per_atom": -0.966, "structure_is_from": "the Materials Project"}], "energy_above_that_mixture_meV_per_atom": 1}, "structure": {"cell": {"a": 4.409, "c": 8.521}, "sites": [["Ba", "1a", 0, 0, 0], ["Pt", "1b", 0, 0, 0.5], ["Al", "2h", 0.5, 0.5, 0.156], ["Al", "4i", 0, 0.5, 0.3398]], "relaxed_in": "r²SCAN", "before_relaxation": {"source": "a calculated one from the Open Quantum Materials Database", "space_group": "P4/mmm", "cell": {"a": 4.426, "c": 8.526}, "sites": [["Ba", "1a", 0, 0, 0], ["Pt", "1b", 0, 0, 0.5], ["Al", "2h", 0.5, 0.5, 0.1551], ["Al", "4i", 0, 0.5, 0.3384]]}}, "notes_on_the_results": {"notes": ["The relaxed crystal is itself among the listed phases, one from OQMD.", "No moments survive from a start with parallel spins."]}, "run_times": {"relaxation_and_ground_state": ["The learned potential PET-MAD, first guess at the structure, which DFT may not use (8 atoms): 9 s on 4 vCPUs (Intel Xeon).", "r²SCAN single point, 3 runs (8 atoms): from 5 s (192 k-points, light settings) to 15 s (75 k-points, spin-polarised) on 4 vCPUs, summing to 27 s.", "r²SCAN single point (8 atoms, 512 k-points): 3 s on one H100 GPU.", "r²SCAN relaxation (8 atoms, 216 k-points, 6 steps): 16 s on 4 vCPUs (Intel Xeon Platinum 8488C).", "r²SCAN single point with band energies (8 atoms, 294 k-points, bands at 144 k-points): 3 s on one H100 GPU.", "r²SCAN single point with density of states (8 atoms, 128 k-points, 1,024-point k-mesh for the density of states): 11 s on 4 vCPUs (AMD EPYC 9R45).", "r²SCAN+SOC single point with density of states (8 atoms, 128 k-points, 1,024-point k-mesh for the density of states): 56 s on 4 vCPUs (Intel Xeon Platinum 8488C).", "Together these used 7.9 vCPU-minutes and 5 s of an H100."]}}